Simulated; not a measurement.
{"property": "capture of carriers at a defect's level", "host": "4H-SiC", "formula": "SiC", "space_group": "P6_3mc", "defect": "Be on a site of Si next to Mg on a site of Si", "symbol": "Be_Si–Mg_Si", "level": "(-1/-2)", "lies_on": "the hexagonal site of Si and the hexagonal site of Si", "series": ["Capture at the levels of Be_Si–Mg_Si in 4H-SiC", "Capture at the (-1/-2) level of Be_Si in 4H-SiC, alone and with a neighbouring defect", "Capture at the (-1/-2) level of Mg_Si in 4H-SiC, alone and with a neighbouring defect"], "method": "Every value is calculated by DFT, and not measured, in our plane-wave PAW DFT code. Each is under its method's name: the screened hybrid HSE06; DD-r²SCAN, which is r²SCAN with a share of 1/ε∞ = 0.151 of unscreened exact exchange; the middle-range hybrid HISS; or plain r²SCAN, whose gap is too narrow. The cell has 160 sites, on r²SCAN's lattice, with a shifted 2×2×2 k-mesh and smooth cutoffs centred on 390 eV (HSE06, DD-r²SCAN, HISS and r²SCAN). Each charge's start came from a search of many sites, shapes and spins in r²SCAN and HSE06, on an earlier build. HSE06 relaxed those starts. To find two states that a downhill path joins, one charge's structure is then given the other charge and relaxed. Each method relaxed both states at those spins, and followed each along the line through the minima, with closed shells kept unpolarised. Lower electronic states were searched for at both minima's structures, and not at the other points. The points take a looser SCF tolerance than the default, which moved a test's energy by under 0.2 meV. Where the carrier leaves its orbital on the defect, the difference of the two curves is extended as a straight line. Levels have Kumagai and Oba's correction (Phys. Rev. B 89, 195205), and count from that method's own band edges. The ions beyond the cell are added, as a second vibration that a point charge displaces, to the relaxation energies, Huang–Rhys factors, light, barriers and cross-sections. Cross-sections follow Alkauskas, Yan and Van de Walle (Phys. Rev. B 90, 075202), on each method's anharmonic curves. All take HSE06's electron–phonon coupling with the bands within 26 meV of the edge, uncorrected for the cell's charge, and a point charge's Sommerfeld factor at HSE06's harmonic mean mass. That analysis is by our own code. There is no spin–orbit coupling, dispersion term, vibrational entropy or narrowing of the gap by vibrations.", "lab_check": {"result": "This kind missed most of the marks that were set before it was compared with measurements. Only its levels passed. The figures are HSE06's, mostly for Si, Ge and GaN, and no gate oxide or silicon nitride was checked.", "levels": "Passed in HSE06 and DD-r²SCAN, and missed in the other two. 55 of 57 were found, and missed by 0.13 eV on average (10% of the gap), and by up to 0.67. DD-r²SCAN's missed by 0.13, HISS's by 0.18 and r²SCAN's by 0.28. Differences within a host missed by 0.14 eV, which is 90% of their mean size, though those over 0.2 eV had the right sign in 93% of pairs. The only three in oxides (Ga₂O₃ and ZnO) were all about 0.4 eV too shallow (34 to 71% of their depth). HSE06's gaps of GaN and AlN are 8% too narrow, and the other hybrids' 5 to 16% too wide. Oxides' gaps may be further off.", "relaxation_energies": "Missed. 20 were too large by 0.17 eV on average (53% of the measured mean), as an offset and not a factor, and the other hybrids' were larger still. In GaN about 0.07 eV of that comes from how the measured ones are defined. Changes within a host were good to 28%, and those over 0.1 eV had the right sign in 96% of pairs. Ten phonon energies were 37% too low, largely as they leave out the ions beyond the cell.", "light": "Missed. All 16 energies were too low, by 0.45 eV on average (17%; DD-r²SCAN's missed by 12% and HISS's by 11%) and by up to 1.3 in ZnO, though changes over 0.2 eV within a host all had the right sign. Ten widths in GaN were within 11% on average, but their order was unreliable.", "cross_sections": "Missed badly. 30 of 44 got a value. The 16 that release under three times their relaxation energy were off by a median factor of 10, and by up to 10⁵. The other 14 were off by a median factor of about 6,000, and by up to 10¹⁰ or more, nearly all too low, as were all 7 at attractive centres.", "barriers": "Missed. The cross-sections' own had a value for only 11, which missed by 0.02 eV on average, or as much as their size. Of the 16 classical barriers on the curves, 8 were under 0.1 eV, and the rest were 0.12 to 2.3 eV. So a high barrier or a small cross-section here doesn't show that the real capture is slow."}, "known_error": "A random sample, of 69 levels of 25 defects, was repeated in HSE06 in a cell about twice as large, at one k-point. In gaps over 2 eV the levels moved by 0.3% of the gap on average, the relaxation energies by 1.5% of their mean and the barriers by 5% of theirs. In narrower gaps those were 1.3%, 7% and 27%, the last mostly in a few cases. Cross-sections typically moved under twofold, but at worst by over 10⁵ (in Ge). By the later, fuller set of those repeats, about one in nine distances between the minima, and one in seven Huang–Rhys factors, moved by 10% or more. Searching 26 crossings in all coordinates changed their barriers by about 20% of their mean, and lowered 5 by over 0.1 eV. In a small cell, VASP's HSE06 repeated 172 sums of the two relaxation energies to 0.3% of their mean in the wider gaps, and to 0.5% in the narrower. In one more it ended in another electronic state, and was 55% higher. A barrier that rests on an extended curve is rough. Searching 61 defects again, with three times the random moves, found a lower state at 7 of their 183 stable charges (4%).", "definitions": "Q is the mass-weighted distance along the straight line from the higher charge's minimum (x = 0) to the lower's (x = 1). A charge's relaxation energy is its energy at the other's structure above its own minimum. Its phonon energy is from the cell's curvature along Q about that minimum, and its Huang–Rhys factor counts the phonons in its relaxation. A barrier on the curves is the least classical energy at which the two states meet, with the carrier at its band's edge. Tunnelling or a crossing off the line can make a real activation energy far lower, and a repulsive centre's field adds to it. Marcus's is (released − λ)²/4λ, for the mean relaxation energy λ, where the two are within twofold. A capture is inverted if it releases more than the final charge's relaxation energy. Light's energies are vertical ones, between the level and that band's edge. They're given where they lie in the gap and both charges keep the carrier on the defect, and don't show that it glows. A width is at half height, for a Gaussian. It takes one vibration along the line for all those in the cell, and so is narrower than they would give wherever soft and stiff ones both take part. A cross-section is for direct capture by many phonons alone, into one final structure, and is the coefficient over √(3kT/m), with the density-of-states mass. It leaves out capture through excited or hydrogen-like states, other vibrations, Auger capture and light, so a real one can be far larger. The carrier is taken to be in its band, though many oxides trap holes by themselves. A host's atom between the sites, with an empty site beside it, has sometimes just swung aside by about 1 Å, with its bonds whole. A small v is a vacancy.", "notes_with_values_in_HSE06_unless_they_name_another_method": ["Some of these results are doubtful; see the notes after them."], "band_gap_eV": {"HSE06": 3.14, "DD-r²SCAN": 3.5, "HISS": 3.68, "r²SCAN": 2.61}, "level_above_valence_band_eV": {"HSE06": 1.13, "DD-r²SCAN": 1.29, "HISS": 1.39, "r²SCAN": 0.85}, "distance_between_the_minima_u½Å": {"HSE06": 0.83, "DD-r²SCAN": 0.8, "HISS": 0.87, "r²SCAN": 0.65}, "longest_move_of_an_atom_Å": {"HSE06": 0.08, "DD-r²SCAN": 0.08, "HISS": 0.09, "r²SCAN": 0.06}, "part_of_each_relaxation_energy_from_ions_beyond_the_cell_eV": 0.09, "states": [{"charge": -1, "net_spin_μB": 1, "structure_in_HSE06": "One Mg lies on a 4-fold site of Si, with 4 C at 2.06 to 2.19 Å. One Be lies on a 4-fold site of Si, with 4 C at 1.78 to 2.15 Å. Those two atoms are 2.84 Å apart.", "relaxation_energy_eV": {"HSE06": 0.35, "DD-r²SCAN": 0.36, "HISS": 0.45, "r²SCAN": 0.21}, "phonon_energy_meV": {"HSE06": 57, "DD-r²SCAN": 61, "HISS": 64, "r²SCAN": 55}, "Huang_Rhys_factor": {"HSE06": 5.2, "DD-r²SCAN": 5.1, "HISS": 6.4, "r²SCAN": 2.9}}, {"charge": -2, "net_spin_μB": 0, "structure_in_HSE06": "One Mg lies on a 4-fold site of Si, with 4 C at 2.06 to 2.25 Å. One Be lies on a 4-fold site of Si, with 4 C at 1.77 to 2.10 Å. Those two atoms are 2.87 Å apart.", "relaxation_energy_eV": {"HSE06": 0.41, "DD-r²SCAN": 0.43, "HISS": 0.51, "r²SCAN": 0.29}, "phonon_energy_meV": {"HSE06": 64, "DD-r²SCAN": 68, "HISS": 70, "r²SCAN": 65}, "Huang_Rhys_factor": {"HSE06": 5.8, "DD-r²SCAN": 5.7, "HISS": 6.8, "r²SCAN": 3.8}}], "electron_capture": {"reaction": "Be_Si–Mg_Si(-1) + e⁻ → Be_Si–Mg_Si(-2)", "centre": "repulsive", "energy_released_eV": {"HSE06": 2.01, "DD-r²SCAN": 2.22, "HISS": 2.29, "r²SCAN": 1.76}, "barrier_rests_on_an_extended_curve_in": "HSE06, DD-r²SCAN, HISS and r²SCAN", "barrier_on_the_curves_eV": {"HSE06": "1.5 to 2.5, by where the extension begins"}, "Marcus's_barrier_eV": {"HSE06": 1.76, "DD-r²SCAN": 2.12, "HISS": 1.72, "r²SCAN": 2.31}, "emitted_light_eV": {"HSE06": 1.6, "DD-r²SCAN": 1.79, "HISS": 1.78, "r²SCAN": 1.47}, "its_width_at_0_K_eV": {"HSE06": 0.42, "DD-r²SCAN": 0.43, "HISS": 0.47, "r²SCAN": 0.36}, "absorbed_light_that_frees_the_carrier_eV": {"HSE06": 2.36, "DD-r²SCAN": 2.57, "HISS": 2.74, "r²SCAN": 1.97}, "direct_multiphonon_cross_section_at_300_K_cm²": {"DD-r²SCAN": "under 1e-24", "HISS": "under 1e-24", "r²SCAN": "under 1e-24"}, "in_HSE06": {"coupling_eV_per_u½Å": 0.0047, "coupling_taken_at": "Be_Si–Mg_Si(-2)", "Sommerfeld_factor_at_300_K": 0.014}}, "hole_capture": {"reaction": "Be_Si–Mg_Si(-2) + h⁺ → Be_Si–Mg_Si(-1)", "centre": "attractive", "energy_released_eV": {"HSE06": 1.13, "DD-r²SCAN": 1.29, "HISS": 1.39, "r²SCAN": 0.85}, "barrier_rests_on_an_extended_curve_in": "HSE06, DD-r²SCAN and HISS", "Marcus's_barrier_eV": {"HSE06": 0.37, "DD-r²SCAN": 0.51, "HISS": 0.43, "r²SCAN": 0.36}, "emitted_light_eV": {"HSE06": 0.78, "DD-r²SCAN": 0.93, "HISS": 0.94, "r²SCAN": 0.64}, "its_width_at_0_K_eV": {"HSE06": 0.35, "DD-r²SCAN": 0.36, "HISS": 0.41, "r²SCAN": 0.28}, "absorbed_light_that_frees_the_carrier_eV": {"HSE06": 1.54, "DD-r²SCAN": 1.71, "HISS": 1.9, "r²SCAN": 1.14}, "doubts_on_the_cross_section": "In HSE06 the capture releases over three times its relaxation energy, where one vibration gives far too little, and other routes usually take over. An attractive centre often captures much faster through its hydrogen-like states.", "direct_multiphonon_cross_section_at_300_K_cm²": {"HSE06": 1e-15, "DD-r²SCAN": 1.4e-16, "HISS": 4.4e-16, "r²SCAN": 6.5e-16}, "its_range_among_the_hybrids_in_decades": 0.9, "in_HSE06": {"coupling_eV_per_u½Å": 0.1, "coupling_taken_at": "Be_Si–Mg_Si(-1)", "Sommerfeld_factor_at_300_K": 27.0, "coefficient_at_300_K_cm³_per_s": 9.4e-09, "cross_section_cm²": {"150 K": 1.5e-15, "450 K": 1.2e-15}, "its_activation_energy_near_300_K_eV": 0.0}}, "agreement_between_methods": {"the_level_lies": {"in the gap's lower half": "HSE06, DD-r²SCAN, HISS and r²SCAN"}, "the_lower_barrier_on_the_curves_is": {"the hole's": "DD-r²SCAN, HISS and r²SCAN"}, "the_electron's_capture_is": {"inverted": "HSE06, DD-r²SCAN, HISS and r²SCAN"}, "the_hole's_capture_is": {"inverted": "HSE06, DD-r²SCAN, HISS and r²SCAN"}, "range_of_λ_among_the_hybrids_as_percent_of_its_mean": 24}, "atoms_in_HSE06": {"orbital_that_takes_the_carrier": "By Löwdin's projections at x = 0.5 and one k-point, which can make like atoms differ, it has 47% on C7 (mostly p), 8% on C5 (mostly p), 7% on C8 (mostly p) and 5% on C4 (mostly p), and 6% on the half of the atoms that is furthest from the defect.", "bonds_and_near_distances_that_change_most_Å_from_-1_to_-2": ["C7–Mg1 2.173 → 2.062", "C1–Mg1 2.185 → 2.251", "Si1–C7 1.870 → 1.823", "Si2–C7 1.861 → 1.815", "C6–Be1 2.147 → 2.102", "Si3–C7 1.855 → 1.818"], "columns": "atom | place at x = 0, in Å from the defect's middle | move to x = 1, in Å | moments at x = 0 and 1, in μB | Bader charges likewise", "nearest_atoms": ["Mg1 | 0.64 1.27 -0.05 | 0.04 0.00 0.00 | 0.09 0.00 | 1.62 1.62", "Be1 | -0.64 -1.27 0.05 | 0.01 -0.01 0.00 | -0.01 0.00 | 1.65 1.65", "C1 | -1.13 0.22 -0.80 | -0.02 -0.03 0.01 | 0.24 0.00 | -2.31 -2.25", "C2 | -0.81 -1.29 1.86 | 0.00 0.00 0.01 | -0.01 0.00 | -2.88 -2.88", "C3 | 0.74 -2.19 -0.69 | 0.02 0.00 0.00 | -0.01 0.00 | -2.89 -2.88", "C4 | 0.72 1.35 2.00 | -0.01 0.01 0.01 | 0.04 0.00 | -2.85 -2.89", "C5 | 0.71 3.25 -0.76 | -0.02 0.01 0.01 | 0.07 0.00 | -2.81 -2.85", "C6 | -2.43 -2.13 -0.75 | 0.03 0.05 0.00 | -0.23 0.00 | -2.36 -2.40", "C7 | 2.47 0.36 -0.79 | -0.07 0.03 0.03 | 0.44 0.00 | -2.46 -2.89", "Si1 | 2.25 -1.34 -0.05 | 0.03 0.04 -0.04 | 0.04 0.00 | 2.85 2.87", "Si2 | 2.26 0.49 -2.63 | 0.02 -0.02 0.06 | 0.04 0.00 | 2.87 2.87", "Si3 | 3.83 1.39 -0.05 | -0.04 -0.04 -0.03 | 0.04 0.00 | 2.86 2.86", "C8 | 3.82 -2.19 -0.69 | 0.01 -0.02 0.00 | 0.05 0.00 | -2.82 -2.88"]}, "curves_in_HSE06": {"columns": "x | Q in u½Å | the cell's energy in eV above its own minimum, of Be_Si–Mg_Si(-1) | of Be_Si–Mg_Si(-2). Brackets mark a point that the curve leaves out, as one charge's electrons are changing their state there or before it, and a dash one that wasn't obtained.", "points": ["-3.05 | -2.54 | 2.592 | –", "-2.23 | -1.86 | 1.397 | (2.609)", "-1.47 | -1.22 | 0.602 | (1.667)", "-0.72 | -0.60 | 0.145 | 0.898", "0.00 | 0.00 | 0.000 | 0.325", "0.25 | 0.21 | 0.017 | 0.186", "0.50 | 0.42 | 0.066 | 0.084", "0.75 | 0.62 | 0.147 | 0.021", "1.00 | 0.83 | 0.257 | 0.000", "1.65 | 1.37 | (0.489) | 0.145", "2.30 | 1.92 | – | 0.608", "2.96 | 2.46 | – | 1.409", "3.64 | 3.03 | – | 2.611"]}, "host_crystal": {"primitive_cell_Å": ["3.0779 0.0000 0.0000", "-1.5390 2.6655 0.0000", "0.0000 0.0000 10.0772"], "supercell_matrix": [[0, 4, 0], [2, -1, -1], [-5, -2, 0]], "nearest_image_Å": 12.3, "means_over_directions_in_r²SCAN": {"optical_permittivity": 6.64, "static_permittivity": 10.0, "mean_longitudinal_optical_phonon_meV": 121}, "masses_of_one_band_and_valley_in_HSE06": {"electron": {"density_of_states": 0.35, "harmonic_mean": 0.34}, "hole": {"density_of_states": 1.6, "harmonic_mean": 0.68}}}, "notes_on_the_results": {"notes_with_values_in_HSE06_unless_they_name_another_method": ["In the search for starts Be_Si–Mg_Si(-1) had another spin within 0.1 eV, so its spin is undecided.", "This Be_Si–Mg_Si(-2) lies 0.03 eV above the lowest that was found at that charge, which lies on the quasi-cubic site of Si and the quasi-cubic site of Si. The level between the two charges' lowest states, which needs a change of site, is at 1.10 eV from the valence band's edge.", "In the search for starts Be_Si–Mg_Si(-2) had another spin within 0.1 eV, so its spin is undecided.", "In HSE06 the range of the electron's barrier includes an extension from a point at which two orbitals seem to mix, which tends to be too high."]}, "run_times": ["HSE06 relaxation and search for lower electronic states in our DFT code, 3 runs (160 atoms): 27 to 37 s each on one H100.", "HSE06 in our DFT code: both charges' relaxations, the points of both curves, and the searches for lower electronic states (160 atoms): 211 s on one H100.", "HSE06 relaxation of the perfect supercell, and band edges in the primitive cell, in our DFT code (160 atoms): 12 s on one H200.", "HSE06 electron–phonon couplings with the band edges in our DFT code (160 atoms): 125 s on one H100.", "DD-r²SCAN in our DFT code: both charges' relaxations, the points of both curves, and the searches for lower electronic states (160 atoms): 277 s on one H100.", "DD-r²SCAN relaxation of the perfect supercell, and band edges in the primitive cell, in our DFT code (160 atoms): 15 s on one H100.", "HISS in our DFT code: both charges' relaxations, the points of both curves, and the searches for lower electronic states (160 atoms): 277 s on one H100.", "HISS relaxation of the perfect supercell, and band edges in the primitive cell, in our DFT code (160 atoms): 33 s on one H200.", "r²SCAN in our DFT code: both charges' relaxations, the points of both curves, and the searches for lower electronic states (160 atoms): 1,324 s on 32 vCPUs (AMD EPYC 9755).", "r²SCAN relaxation of the perfect supercell, and band edges in the primitive cell, in our DFT code (160 atoms): 17 s on 32 vCPUs (AMD EPYC)."]}